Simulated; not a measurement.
{"property": "how strain changes a point defect's energies", "host": "fcc Ag", "formula": "Ag", "defect": "Sb on a site of Ag", "symbol": "Sb_Ag", "method": "Plane-wave PAW DFT, in a supercell of 108 sites with 6×6×6 k-points, Methfessel–Paxton smearing of 0.2 eV and the defect's own symmetry, at 0 K and without vibrations, dispersion or spin–orbit coupling. It started on that site and was rattled and relaxed, and no other site was searched. PBEsol relaxed the atoms to 0.005 eV/Å without strain, and to 0.01 at each strain of the series. r²SCAN and RPBE each moved the atoms again, without strain. Each method has its own lattice and elastic constants, and its cutoff's middle is 390 eV in PBEsol, 450 eV in r²SCAN and 390 eV in RPBE. Each relaxed cell was searched for lower electronic states of that symmetry. A strained one starts from the unstrained structure and magnetic order, so another form may come lower under strain. Dipoles come from the stress less the perfect supercell's, averaged over the defect's own symmetry.", "known_error": "On about 4×4×4 k-points the main method (PBEsol, or RPBE in Fe, Co and Ni) missed 63 measured volumes of solutes and vacancies in elemental metals by just over 25% of their mean size on average, with every clear sign right, which narrowly fails a mark that was set beforehand. It was worst in iron and for both vacancies that were checked, whose contractions came out about twice the measured ones. No compound was checked. The series' departures from straight lines depend on the k-mesh, and are unsure.", "definitions": "Strain and stress are positive in tension. The conventional cell's a lies along x and its b in the plane of x and y, and tensors are listed as xx, yy, zz, yz, xz and xy. The elastic dipole is minus the formation energy's slope in the strain, with the atoms' chemical potentials fixed. The relaxation volume is that energy's slope in the pressure, where 1 Å³ is 6.24 meV/GPa. It's the crystal's change of volume at a fixed number of sites. An atom's listed neighbours are only its nearest, and may leave out bonds that are over about a tenth longer. Under biaxial strain the crystal is a film on the named plane with a free face, and under uniaxial stress a bar along the named direction with free sides, both by linear elasticity.", "notes": ["In this host even 6×6×6 k-points leave a solute's relaxation volume somewhat uncertain. "], "host_crystal": {"space_group": "Fm-3m", "a_b_c_Å": {"PBEsol": [4.054, 4.054, 4.054], "r²SCAN": [4.105, 4.105, 4.105], "RPBE": [4.211, 4.211, 4.211]}, "volume_per_atom_Å3": {"PBEsol": 16.65, "r²SCAN": 17.29, "RPBE": 18.67}, "bulk_modulus_GPa": {"PBEsol": 119, "r²SCAN": 103, "RPBE": 74}, "elastic_constants_in_PBEsol_GPa": {"C11": 144, "C12": 106, "C44": 53}}, "structure_in_PBEsol": {"point_group_within_0.04_Å": "m-3m", "in_words": "One Sb has 12 Ag at 2.92 Å, and lies on a site of Ag, which in the perfect crystal has 12 neighbours at a mean 2.87 Å.", "nearest_atoms_Å": ["Sb 0.00 0.00 0.00", "Ag 0.00 -2.06 2.06", "Ag -2.06 2.06 0.00", "Ag -2.06 0.00 2.06", "Ag 0.00 2.06 2.06", "Ag 2.06 -2.06 0.00", "Ag -2.06 0.00 -2.06", "Ag 0.00 2.06 -2.06", "Ag 2.06 2.06 0.00", "Ag 2.06 0.00 -2.06", "Ag -2.06 -2.06 0.00", "Ag 2.06 0.00 2.06", "Ag 0.00 -2.06 -2.06"]}, "Bader_charges_and_volumes_in_PBEsol": "Sb +0.26 e and 19.8 Å³", "elastic_dipole_eV": {"PBEsol": [5.8, 5.8, 5.8, 0.0, 0.0, 0.0], "r²SCAN": [5.1, 5.1, 5.1, 0.0, 0.0, 0.0], "RPBE": [3.4, 3.4, 3.4, 0.0, 0.0, 0.0]}, "relaxation_volume_Å3": {"PBEsol": 7.9, "r²SCAN": 8.0, "RPBE": 7.5}, "slopes_of_the_formation_energy": {"meV_per_%_of_biaxial_strain": {"(1 1 1)": {"PBEsol": -66, "r²SCAN": -56, "RPBE": -40}}, "meV_per_%_of_strain_under_uniaxial_stress": {"[1 0 0]": {"PBEsol": -9, "r²SCAN": -7, "RPBE": -6}}}, "agreement_of_the_methods": "Each of the defect's volumes and slopes has 3 methods. Of the 3 that aren't close to zero, they agree on every sign, and their range is a median 36% of the largest size.", "series_in_PBEsol": {"hydrostatic_pressure": {"volume_change_%": [-1.5, 0.0, 1.5], "pressure_GPa": [1.87, 0.0, -1.7], "defect": {"change_in_formation_energy_meV": [90, 0, -85], "mean_distance_from_Sb_to_its_12_nearest_Ag_Å": [2.9, 2.915, 2.929]}}, "biaxial_strain_on_(1 1 1)": {"strain_%": [-2.0, -1.0, 0.0, 1.0, 2.0], "stress_GPa": [-4.72, -2.18, 0.0, 1.84, 3.35], "volume_change_per_unit_strain": 1.12, "defect": {"change_in_formation_energy_meV": [146, 72, 0, -57, -105], "mean_distance_from_Sb_to_its_12_nearest_Ag_Å": [2.892, 2.903, 2.915, 2.927, 2.94]}}, "uniaxial_stress_along_[1 0 0]": {"strain_%": [-1.0, 0.0, 1.0], "stress_GPa": [-0.51, 0.0, 0.56], "volume_change_per_unit_strain": 0.15, "defect": {"change_in_formation_energy_meV": [9, 0, -10], "mean_distance_from_Sb_to_its_12_nearest_Ag_Å": [2.913, 2.915, 2.916]}}}, "run_times": ["PBEsol relaxation, in the DFT code (108 atoms): 54 s on 16 vCPUs (AMD EPYC).", "PBEsol relaxation and search for lower states of the perfect supercell, in the DFT code (108 atoms): 148 s on 16 vCPUs (AMD EPYC).", "PBEsol relaxation and search for lower states, in the DFT code (108 atoms): 585 s on 16 vCPUs (Intel Xeon).", "PBEsol relaxations and searches for lower states under strain of the perfect supercell, in the DFT code, 2 runs (108 atoms): 435 to 941 s each on 16 vCPUs (AMD EPYC).", "PBEsol relaxations and searches for lower states under strain, in the DFT code, 2 runs (108 atoms): 557 to 637 s each on 16 vCPUs (AMD EPYC, Intel Xeon).", "PBEsol relaxations and searches for lower states under strain of the perfect supercell, in the DFT code, in which at least one calculation stopped for want of memory (108 atoms): 2,046 s on 16 vCPUs (AMD EPYC).", "PBEsol relaxations and searches for lower states under strain of the perfect supercell, in the DFT code (108 atoms): 1,536 s on 32 vCPUs (Intel Xeon).", "PBEsol relaxations and searches for lower states under strain, in the DFT code, in which at least one calculation stopped for want of memory (108 atoms): 799 s on 16 vCPUs (Intel Xeon).", "PBEsol relaxations and searches for lower states under strain, in the DFT code (108 atoms): 1,822 s on 32 vCPUs (AMD EPYC 9755).", "r²SCAN relaxation and search for lower states of the perfect supercell, in the DFT code (108 atoms): 431 s on 16 vCPUs (AMD EPYC).", "r²SCAN relaxation and search for lower states, in the DFT code (108 atoms): 349 s on 16 vCPUs (AMD EPYC).", "RPBE relaxation and search for lower states of the perfect supercell, in the DFT code (108 atoms): 187 s on 16 vCPUs (AMD EPYC).", "RPBE relaxation and search for lower states, in the DFT code (108 atoms): 272 s on 16 vCPUs (Intel Xeon)."]}